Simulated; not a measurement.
{"formula": "Zr3Bi2Te", "space_group": "Cmcm", "property": "Bader charges", "method": {"name": "r²SCAN, with Bader's analysis of the density", "program": "our DFT code", "known_error": "In our tests on over 100 crystals, our DFT code's and VASP's mean charges of an element differed by 0.01 e in the median, and by about 0.3 e at most, in perchlorates, where our DFT code's match a calculation with all the electrons."}, "notes": ["Sites are numbered by element in the order of the structure's list, and are given only where an element's atoms differ by 0.05 e or more.", "A Bader charge is not an oxidation state: in a salt it's usually smaller, and in an alloy it also counts how the atoms share the space.", "Our own script averages the atoms' charges, and gives any maximum of the density on a bond between two like atoms of a non-metal or metalloid to those atoms.", "Electrons between the atoms, as in an electride, count as an atom's unless the density has a maximum there.", "The values leave out spin–orbit coupling."], "structure": {"cell": {"a": 3.873, "b": 10.672, "c": 14.38}, "sites": [["Zr", "4c", 0, 0.1143, 0.25], ["Zr", "8f", 0, 0.4286, 0.1093], ["Bi", "8f", 0, 0.1397, 0.0494], ["Te", "4c", 0, 0.8289, 0.25]], "relaxed_in": "r²SCAN", "starting_structure": "a calculated one, made by putting other elements into a structure from the Materials Project or the Crystallography Open Database and relaxing it with the learned potential PET-OMat"}, "values": {"mean_charges_e": {"Zr": 1.14, "Bi": -1.03, "Te": -1.37}, "charges_of_unlike_sites_e": {"Zr1": 1.07, "Zr2": 1.18}, "mean_basin_volumes_Å3": {"Zr": 18.2, "Bi": 31.0, "Te": 32.0}}, "ground_state": {"method": "r²SCAN", "program": "our DFT code", "energy_above_hull_meV_per_atom": 2, "magnetic_order": "none"}, "run_times": {"this_property": ["Our DFT code, r²SCAN single point with Bader charges (12 atoms, 300 k-points): 16 s on 16 vCPUs (AMD EPYC)."]}}